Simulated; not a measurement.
{"film": "organosilicate glass (SiCOH) with two methyl groups to three Si", "guest": "Ba", "charge": "+2", "method": "Plane-wave PAW DFT in our DFT code, at Γ, in fixed periodic cells with one added atom of the guest. Many starts were proposed by a learned potential, and r²SCAN found every structure here, with a cutoff of 330 eV, coarse grids and a held total spin. Energies are single points at those structures, with a free spin and the program's search for lower electronic states, in r²SCAN, r²SCAN+rVV10 and PBEsol at 570 eV, and in HSE06 and DD-PBE0 at 510 eV. (The cutoffs are smooth, and the program's warnings quote their upper ends, 10% higher.) Another method may prefer another site, spin or path than r²SCAN's. DD-PBE0 is PBE0 with 1/ε∞ of exact exchange, here 0.48. A full shell with a wide gap was tested for a magnetic state only in r²SCAN. There is no spin–orbit coupling, and no thermal or zero-point term. A cell's highest filled and lowest empty Kohn–Sham levels are given where they lie at the guest, shifted for its images, which can put them outside the gap.", "cells": "The film is modelled by 5 periodic cells, with no surface, which were chosen from 12 for a low energy and a wide gap. Each was built from chosen groups, with no dangling bond, by Wooten, Winer and Weaire's bond switching on our own rough springs, at a chosen 1.45 g/cm³, so its chemistry is assumed, and a deposited film has more defects. The learned potential PET-MAD-S 1.6 then relaxed each, with or without a brief anneal, and kept whichever of 50 or more local disturbances lowered it, and r²SCAN+rVV10 relaxed it to zero stress. This record uses 4 of them.", "check_against_measurements": "This film and charge haven't been checked. In the method's main check, which it missed, singly charged ions' barriers in SiO₂ and As₂Se₃ were about a quarter too low. Six looser comparisons were from 56% too low to 31% too high, and four disputed or doubtful measurements were missed by factors of 2 to 9.", "known_errors": "Cells' barriers scatter by a median 21% of their mean. A missed chain leaves a barrier too high, and a missed site too low. Searched twice as hard from another seed, 11 barriers under 2.8 eV moved by a mean of 7% (37% at worst). Higher ones are usually too high: 11 moved by a mean of 12% (39% at worst), mostly downwards. The RPA, at r²SCAN's structures, differed from 113 full shells' barriers by a mean of 4%, and VASP's r²SCAN from 14 barriers by 1%. In cells four times as large, 9 barriers at charge +1 moved by a mean of 1.4%, and 3 other saddles weren't found again. Real films have rarer and deeper traps, and other defects, than a few small cells do.", "film_alone": {"atoms_in_a_cell": {"Si": 27, "C": 18, "O": 45, "H": 54}, "density_g_per_cm3": 1.6, "r²SCAN_permittivity_at_Γ_as_a_median_of_three_cells": {"static": 3.08, "optical": 2.09}, "gap_at_Γ_eV": {"r²SCAN": 6.3, "r²SCAN+rVV10": 6.16, "PBEsol": 5.66, "HSE06": 7.13, "DD-PBE0": 9.95}}, "definitions": "A cell's barrier is the highest top on the lowest chain of hops found that takes the guest from its lowest site to a site at least 10 Å away, and counts from the lowest site. The search, in r²SCAN, pulled the guest from the low sites in many directions, ran elastic bands between some of them, converged the saddles that mattered, and relaxed to both sides of each. The other methods were run only at the first site and r²SCAN's one or two highest tops, so they can miss their own highest. It's that atom's own barrier, with no field and no other defect. The charge is the whole cell's, and the barrier has no correction for its images. The film's strain energy is that of its atoms as they stand, with the guest taken away, over the untouched film. Its lasting change compares the last site with the first, each emptied and relaxed. Two of the film's atoms count as bonded up to 0.33 Å over their covalent radii's sum, unless both are Si, Ge, B or P and they share two or more N, O or C neighbours. A bond is listed as broken or made only if their distance also changes by over 0.5 Å, and a metal's contacts with metals, Si or Ge aren't listed.", "this_charge's_mean_energy_over_the_stablest_at_mid-gap_eV": {"r²SCAN": 0.0, "HSE06": 0.0}, "mean_barrier_eV": {"r²SCAN": 1.75, "r²SCAN+rVV10": 1.81, "PBEsol": 1.71, "HSE06": 1.7, "DD-PBE0": 1.74}, "methods_spread_percent_of_r²SCAN's": 6, "methods_agree_on_the_cells'_order": false, "rates": {"about": "log₁₀ of the rate a second of such a move, from each method's mean barrier, with an assumed prefactor of 10¹³ a second, no field, and the film and the charge unchanged. An error of 0.2 eV is 1.5 powers of ten at 400 °C.", "100 °C": {"r²SCAN": -10.6, "r²SCAN+rVV10": -11.4, "PBEsol": -10.1, "HSE06": -10.0, "DD-PBE0": -10.5, "r²SCAN's_slowest_and_fastest_cells": [-12.8, -5.8]}, "400 °C": {"r²SCAN": -0.1, "r²SCAN+rVV10": -0.6, "PBEsol": 0.2, "HSE06": 0.3, "DD-PBE0": 0.0, "r²SCAN's_slowest_and_fastest_cells": [-1.3, 2.6]}}, "by_cell": {"cell 1": {"search": "189 pulls and 4 bands met 102 sites and 23 converged saddles, in 9,643 force calls, of which the last 4,050 gained little or nothing.", "barrier_eV": {"r²SCAN": 1.91, "r²SCAN+rVV10": 1.97, "PBEsol": 1.77, "HSE06": 1.83, "DD-PBE0": 1.82}, "r²SCAN": {"lowest_site": {"film's_bonds_changed": "none", "neighbours_Å": "O 2.73, H 2.83, O 2.87, O 2.90, O 2.90, O 2.94, H 2.94, O 2.97, O 3.32, O 3.34", "guest's_Bader_charge_e": 1.73, "cell's_moment_μB": 0, "film's_strain_energy_eV": 1.12, "atoms_within_3.6_Å_of_the_guest_xyz": "O -1.55 -1.31 -1.82; H 0.20 1.79 2.18; O 0.92 -1.46 -2.29; O -2.14 1.89 -0.46; O 2.49 0.33 -1.45; O 0.19 2.87 -0.60; H 2.68 0.25 1.18; O 0.16 -1.61 2.49; H -1.53 1.39 2.50; C 2.48 -0.12 2.20; H 1.82 0.58 2.71; O -3.29 -0.38 -0.20; O 1.90 -2.61 0.86; Si 1.78 -1.84 2.31; C -0.68 2.02 2.78; Si -0.53 -1.82 -3.01"}, "highest_top": {"distance_from_the_lowest_site_Å": 9.9, "film's_bonds_changed_since_then": "none", "neighbours_Å": "H 2.65, O 2.68, O 2.69, H 2.76, H 2.86, O 2.87", "guest's_Bader_charge_e": 1.73, "cell's_moment_μB": 0, "lowest_empty_level": {"over_the_film's_valence_edge_eV": 3.33, "share_on_the_guest": 0.33}, "film's_strain_energy_eV": 1.55, "atoms_within_3.6_Å_of_the_guest_xyz": "H -0.34 0.75 -2.52; O -0.54 -2.57 0.52; O 1.43 2.27 -0.18; H 1.27 -0.04 -2.45; C 0.74 0.90 -2.60; H 0.76 -0.33 2.74; O 1.91 -1.98 0.83; Si 0.63 -2.59 1.67; C 0.20 -1.26 2.89; H -0.88 -1.06 2.93; Si 1.44 2.43 -1.84; H -1.64 2.70 1.33; O 2.30 -2.03 -1.73; O -2.31 -2.37 -1.28"}, "hops": [{"top_eV": 1.66, "neighbours_at_the_top_Å": "H 2.57, O 2.66, O 2.71, O 2.75, H 2.77, O 2.81, O 2.83, H 2.86, O 3.11", "next_site_eV": 0.75, "neighbours_there_Å": "H 2.64, O 2.70, O 2.71, O 2.78, H 2.84, H 2.98, H 2.99, O 3.04, O 3.25", "guest_moves_Å": 3.9, "film's_largest_move_Å": 2.0, "lesser_sites_passed": 4}, {"top_eV": 1.39, "neighbours_at_the_top_Å": "H 2.67, O 2.73, H 2.79, H 2.84, O 2.99, H 3.02, H 3.03, O 3.10, O 3.39", "next_site_eV": 0.83, "neighbours_there_Å": "O 2.74, O 2.76, H 2.77, O 2.83, O 2.87, H 2.92, O 2.92, H 2.99, H 3.04", "guest_moves_Å": 3.3, "film's_largest_move_Å": 1.7}, {"top_eV": 1.91, "neighbours_at_the_top_Å": "H 2.65, O 2.68, O 2.69, H 2.76, H 2.86, O 2.87", "next_site_eV": 0.5, "neighbours_there_Å": "O 2.70, O 2.74, O 2.74, O 2.78, O 2.94, H 2.95, H 2.97, O 3.08, O 3.11, O 3.17, O 3.26", "guest_moves_Å": 6.2, "film's_largest_move_Å": 3.5, "lesser_sites_passed": 5}, {"top_eV": 1.4, "neighbours_at_the_top_Å": "O 2.64, O 2.66, O 2.72, O 2.82, O 2.84, H 2.85, H 2.86, H 2.97, O 3.23", "next_site_eV": 1.06, "neighbours_there_Å": "O 2.70, H 2.71, O 2.74, O 2.75, O 2.82, O 2.90", "guest_moves_Å": 4.2, "film's_largest_move_Å": 1.6}], "film's_bonds_changed_at_the_end": "none", "lasting_change_in_the_film_eV": 0.14}}, "cell 2": {"search": "106 pulls and 6 bands met 40 sites and 7 converged saddles, in 4,470 force calls, of which the last 3,801 gained little or nothing.", "barrier_eV": {"r²SCAN": 1.39, "r²SCAN+rVV10": 1.42, "PBEsol": 1.33, "HSE06": 1.35, "DD-PBE0": 1.44}, "r²SCAN": {"lowest_site": {"film's_bonds_changed": "none", "neighbours_Å": "O 2.68, O 2.69, O 2.76, O 2.87, H 2.96, H 2.97, O 3.08", "guest's_Bader_charge_e": 1.72, "cell's_moment_μB": 0, "film's_strain_energy_eV": 1.14, "atoms_within_3.6_Å_of_the_guest_xyz": "O 1.70 -2.06 -0.22; O -1.91 -1.60 1.02; O -0.71 1.62 -2.11; O -0.20 -0.80 2.75; H 2.50 0.48 1.51; H 2.88 0.66 -0.24; O -1.44 -1.40 -2.34; H 0.62 3.03 -0.28; C 3.14 0.14 0.69; H -2.25 2.36 0.55; H 0.06 3.00 1.43; O -3.01 0.45 -1.55; O 1.82 1.24 -2.70; Si -1.71 -1.49 2.68; C 0.85 3.33 0.75; O 0.98 -2.05 -2.71; H 1.80 2.88 1.05; Si -2.33 1.91 -1.87"}, "highest_top": {"distance_from_the_lowest_site_Å": 2.6, "film's_bonds_changed_since_then": "none", "neighbours_Å": "O 2.53, H 2.67, H 2.74, H 2.74, H 2.83, O 2.85, O 3.01, O 3.39", "guest's_Bader_charge_e": 1.73, "cell's_moment_μB": 0, "lowest_empty_level": {"over_the_film's_valence_edge_eV": 3.5, "share_on_the_guest": 0.43}, "film's_strain_energy_eV": 1.51, "atoms_within_3.6_Å_of_the_guest_xyz": "O -0.07 -0.42 -2.49; H -1.82 1.35 1.42; H 0.51 -1.28 2.37; H 2.07 -1.10 1.42; H -0.31 1.38 2.45; O -2.42 -0.01 -1.49; O 2.37 0.07 -1.85; C 1.45 -1.75 2.06; C -1.20 1.92 2.11; O -0.09 -3.37 0.31; Si -1.68 -0.35 -2.95; Si 1.50 -0.74 -3.01; H 3.06 1.51 0.70"}, "hops": [{"top_eV": 1.39, "neighbours_at_the_top_Å": "O 2.53, H 2.67, H 2.74, H 2.74, H 2.83, O 2.85, O 3.01, O 3.39", "next_site_eV": 0.55, "neighbours_there_Å": "O 2.59, O 2.68, O 2.75, H 2.81, H 2.86, O 2.95, H 2.98, H 2.99, H 3.04", "guest_moves_Å": 3.9, "film's_largest_move_Å": 1.2}, {"top_eV": 0.93, "neighbours_at_the_top_Å": "O 2.61, O 2.65, O 2.68, H 2.86, O 2.92, O 3.12, O 3.23", "next_site_eV": 0.0, "neighbours_there_Å": "H 2.73, O 2.86, O 2.89, O 3.14, O 3.21, O 3.25, O 3.27", "guest_moves_Å": 6.8, "film's_largest_move_Å": 0.8, "lesser_sites_passed": 1}, {"top_eV": 0.27, "neighbours_at_the_top_Å": "O 2.75, H 2.77, O 2.90, O 2.90, H 2.99, O 3.13, O 3.25", "next_site_eV": 0.22, "neighbours_there_Å": "O 2.73, H 2.80, O 2.92, O 3.00, O 3.01, O 3.03, O 3.07", "guest_moves_Å": 2.3, "film's_largest_move_Å": 1.6}], "film's_bonds_changed_at_the_end": "none", "lasting_change_in_the_film_eV": 0.0}}, "cell 3": {"search": "72 pulls and 2 bands met 40 sites and 4 converged saddles, in 4,369 force calls, of which the last 3,675 gained little or nothing.", "barrier_eV": {"r²SCAN": 1.87, "r²SCAN+rVV10": 1.95, "PBEsol": 1.9, "HSE06": 1.78, "DD-PBE0": 1.83}, "r²SCAN": {"lowest_site": {"film's_bonds_changed": "none", "neighbours_Å": "O 2.75, O 2.88, O 2.88, O 2.89, H 2.90, O 2.92, O 2.94, O 3.04, O 3.39", "guest's_Bader_charge_e": 1.73, "cell's_moment_μB": 0, "film's_strain_energy_eV": 1.17, "atoms_within_3.6_Å_of_the_guest_xyz": "O 0.32 -1.36 2.36; O -1.12 0.67 2.57; O -2.52 0.33 -1.37; O 2.20 1.85 0.29; H 0.26 1.56 -2.43; O 0.00 2.91 -0.26; O 0.60 -2.86 0.38; O 2.72 -0.01 -1.35; H -2.89 -0.82 1.48; O -2.18 2.38 1.03; C -0.56 1.33 -3.11; H 2.86 -0.84 1.69; Si 3.42 0.81 -0.09; Si -0.27 -0.36 3.51; H -0.43 0.32 -3.50; H -2.80 -2.17 0.32"}, "highest_top": {"distance_from_the_lowest_site_Å": 8.0, "film's_bonds_changed_since_then": "none", "neighbours_Å": "O 2.69, O 2.70, H 2.93, O 2.98, H 2.98, O 3.04", "guest's_Bader_charge_e": 1.76, "cell's_moment_μB": 0, "lowest_empty_level": {"over_the_film's_valence_edge_eV": 2.88, "share_on_the_guest": 0.4}, "film's_strain_energy_eV": 1.06, "atoms_within_3.6_Å_of_the_guest_xyz": "O -0.15 -0.96 -2.51; O 0.76 2.57 -0.32; H -2.66 -0.04 1.23; O -0.04 1.57 -2.53; H -1.88 -1.65 1.62; O -2.26 0.35 -2.01; Si -1.00 0.34 -3.05; C -2.65 -0.92 1.89; Si -0.08 2.97 -1.69; H 1.60 -2.91 -1.01"}, "hops": [{"top_eV": 1.5, "neighbours_at_the_top_Å": "O 2.61, O 2.64, O 2.72, H 2.78, O 2.84, O 3.14", "next_site_eV": 0.6, "neighbours_there_Å": "O 2.75, O 2.79, O 2.85, O 2.89, H 2.89, H 2.95, O 3.17, O 3.36", "guest_moves_Å": 4.3, "film's_largest_move_Å": 2.9}, {"top_eV": 1.87, "top_is": "the highest point of a pull or a band, as no saddle converged", "neighbours_at_the_top_Å": "O 2.69, O 2.70, H 2.93, O 2.98, H 2.98, O 3.04", "next_site_eV": 1.33, "neighbours_there_Å": "O 2.72, H 2.85, O 2.87, H 2.92, H 2.93, O 2.94, O 2.95, H 2.98, H 2.99", "guest_moves_Å": 6.6, "film's_largest_move_Å": 2.4, "lesser_sites_passed": 1}], "film's_bonds_changed_at_the_end": "none", "lasting_change_in_the_film_eV": 0.06}}, "cell 4": {"search": "115 pulls and 2 bands met 55 sites and 6 converged saddles, in 5,241 force calls, of which the last 3,963 gained little or nothing.", "barrier_eV": {"r²SCAN": 1.83, "r²SCAN+rVV10": 1.88, "PBEsol": 1.85, "HSE06": 1.83, "DD-PBE0": 1.88}, "r²SCAN": {"lowest_site": {"film's_bonds_changed": "none", "neighbours_Å": "O 2.75, O 2.77, O 2.83, O 2.85, O 2.86, O 3.23", "guest's_Bader_charge_e": 1.75, "cell's_moment_μB": 0, "film's_strain_energy_eV": 1.04, "atoms_within_3.6_Å_of_the_guest_xyz": "O 2.06 1.60 0.89; O 0.37 -0.28 -2.73; O -1.23 -1.92 -1.67; O -1.28 2.54 -0.05; O -0.97 -2.58 0.75; H -3.07 -0.03 0.55; O 0.20 1.86 2.63; H 3.15 -1.15 -0.04; Si -1.84 -2.99 -0.60; Si -0.57 -1.59 -3.15; C -3.49 0.81 -0.02; H -3.37 0.61 -1.08; Si 1.38 2.71 1.91"}, "highest_top": {"distance_from_the_lowest_site_Å": 9.2, "film's_bonds_changed_since_then": "none", "neighbours_Å": "O 2.60, H 2.73, O 2.74, H 2.98, H 3.00, H 3.01", "guest's_Bader_charge_e": 1.75, "cell's_moment_μB": 0, "lowest_empty_level": {"over_the_film's_valence_edge_eV": 2.9, "share_on_the_guest": 0.56}, "film's_strain_energy_eV": 0.91, "atoms_within_3.6_Å_of_the_guest_xyz": "O 0.04 -2.06 -1.59; H 2.27 -0.39 -1.46; O -0.18 0.16 -2.73; H 1.14 2.46 -1.24; H 2.88 0.79 -0.20; H -0.65 2.73 -1.10; H -0.85 -2.65 1.39; C 3.13 -0.03 -0.88; C 0.21 2.73 -1.77; H -0.25 0.46 3.34; Si 0.21 -1.40 -3.10; H -3.42 -0.91 0.30; C -0.42 -3.44 0.76; Si -0.94 -3.28 -1.00; H -3.45 0.89 0.21"}, "hops": [{"top_eV": 1.54, "top_is": "the highest point of a pull or a band, as no saddle converged", "neighbours_at_the_top_Å": "O 2.64, O 2.65, H 2.80, O 2.81, H 2.87, H 2.92, H 2.98, H 3.05, O 3.05", "next_site_eV": 1.07, "neighbours_there_Å": "O 2.68, O 2.68, O 2.80, O 2.87, H 2.89, H 2.90, H 2.97, H 3.00", "guest_moves_Å": 4.9, "film's_largest_move_Å": 2.4, "lesser_sites_passed": 3}, {"top_eV": 1.46, "neighbours_at_the_top_Å": "O 2.69, H 2.69, H 2.76, O 2.91, H 2.94, O 2.94, H 3.06, O 3.06", "next_site_eV": 1.03, "neighbours_there_Å": "H 2.54, H 2.67, O 2.73, H 2.73, O 2.77, O 2.78, O 2.87, O 2.89, O 3.17", "guest_moves_Å": 3.5, "film's_largest_move_Å": 1.6}, {"top_eV": 1.83, "neighbours_at_the_top_Å": "O 2.60, H 2.73, O 2.74, H 2.98, H 3.00, H 3.01", "next_site_eV": 1.56, "neighbours_there_Å": "O 2.64, H 2.77, H 2.87, O 2.89, O 2.90, H 2.91, H 2.93", "guest_moves_Å": 4.8, "film's_largest_move_Å": 2.1}], "film's_bonds_changed_at_the_end": "none", "lasting_change_in_the_film_eV": 0.0}}}, "doubts": ["Some of these results are doubtful; see the notes after them."], "notes_on_the_results": {"doubts": ["The highest top in cell 3 is the highest point of a pull or a band, as no saddle converged, so it's rough, and more often too high than too low."]}, "run_times": ["further relaxations at one charge, in r²SCAN at the searches' cutoff, in our DFT code, 4 runs (145 atoms): 521 to 735 s each on 8 vCPUs (AMD EPYC).", "a stretch of the search for hops, in r²SCAN at the searches' cutoff, in our DFT code, 5 runs (145 atoms): 2,578 to 8,263 s each on 16 vCPUs (AMD EPYC, Intel Xeon).", "single points in r²SCAN, with the search for lower states, in our DFT code, 11 runs (144 to 145 atoms): 71 to 694 s each on 8 vCPUs (AMD EPYC, Intel Xeon).", "single points in r²SCAN, then r²SCAN+rVV10, then PBEsol, with the search for lower states, in our DFT code, 8 runs (145 atoms): 90 to 355 s each on 8 vCPUs (AMD EPYC, Intel Xeon).", "single points in HSE06, then DD-PBE0, with the search for lower states, in our DFT code, 6 runs (145 atoms): 144 to 281 s each on 16 vCPUs (AMD EPYC, AMD EPYC 9755, Intel Xeon).", "relaxations of the film with the guest taken out, in r²SCAN at the searches' cutoff, in our DFT code, 4 runs (144 atoms): 240 to 1,018 s each on 4 vCPUs (Intel Xeon).", "single points in HSE06, then DD-PBE0, with the search for lower states, in our DFT code, 2 runs (145 atoms): 21 s each on one H100."]}